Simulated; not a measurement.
{"material": "P-31c Ti₆O(0001) on Fd-3m LuIr₂(111)", "family": "joints between two conductors", "design": {"substrate": "LuIr2", "film": "Ti6O", "fit": 1}, "method": "One abrupt interface between two stoichiometric slabs in vacuum, at 0 K, with the film strained to the substrate. Indices are on the axes of each space group's standard setting. Each crystal was relaxed beforehand in r²SCAN+rVV10 in VASP. The learned potential PET-MAD ranked its faces and endings, and with D3 chose the arrangement, and but for magnetic metals and some other magnets set the film's thinning and inner displacements and each slab's far face, which DFT holds as they are. r²SCAN+rVV10 in our DFT code (PAW, 480 eV, dipole correction) relaxed up to 6 Å on each side of the interface, and the same atoms of each slab alone, for up to three pairs of endings. The values are those of the pair with the highest work of separation less the cost of its two cuts, which is the potential's less what the bare slabs gain in DFT.", "check_against_measurements": {"summary": "The works were compared with published values for 30 pairs. The 6 pairs of solid elements, whose values rest on estimated surface energies, were 0.27 J/m² off (root mean square), but the 24 of a metal on a carbide, nitride or boride, mostly measured as liquid drops and then raised by 28% (the median by which the solid metals' calculated surface energies exceed their liquids' measured surface tensions), were 1.3 J/m² too high on average, and their differences hardly beat predicting none (1.15 against 1.26 J/m²). The work functions of 41 faces, nearly all of elements, were 0.31 eV off, and 0.11 eV too low on average. Works between other compounds, and the distance, are unchecked. About a fifth of the library was added after this comparison: most of its magnets, ordered alloys and semimetals, every crystal of over 24 atoms, and those with Pr, Nd or a noble gas.", "properties": {"work of separation": {"bar": "missed, with an error in a change of 1.18 J/m², against a bar of 0.45 and 1.44 for predicting no change", "least_change_taken_as_resolved": "1.45 J/m²"}, "contact potential": {"bar": "missed, with an error in a change of 0.41 eV, against a bar of 0.30 and 0.82 for predicting no change", "least_change_taken_as_resolved": "0.45 eV"}}}, "known_limit": "Where our DFT code holds a lanthanide's 4f shell in the core, it uses pslibrary's PAW files with an added f projector. That projector was set by agreement with VASP, so a repeat in VASP isn't wholly independent.", "warnings": ["The 4f electrons of Lu are held in the core, as for a trivalent atom, by pslibrary's PAW files with an added f projector that was set by agreement with VASP.", "Nothing tests how far the two crystals would react in time, or whether this interface could be grown. Other faces, endings or oxygen contents can give very different values."], "substrate": {"formula": "LuIr2", "space_group": "Fd-3m", "lattice_lengths_A": [7.431, 7.431, 7.431], "face": "(111)", "cells_in_the_ending": 1, "outer_planes_before_relaxing": "Ir₃, Lu at 1.6 Å, Ir at 2.1 Å, Lu at 2.7 Å", "on_the_relaxed_bare_face": "each element's outermost atom lies at a depth of 0.0 Å for Ir and 1.2 Å for Lu", "bare_work_function_eV": 5.51}, "film": {"formula": "Ti6O", "space_group": "P-31c", "lattice_lengths_A": [5.097, 5.097, 9.437], "face": "(0001)", "cells_in_the_ending": 1, "outer_planes_before_relaxing": "Ti₃, Ti₃ at 2.2 Å", "on_the_relaxed_bare_face": "each element's outermost atom lies at a depth of 0.0 Å for Ti and 3.4 Å for O", "note": "The lattice lengths are the unstrained crystal's, and the bare levels the strained film's.", "bare_work_function_eV": 4.45}, "fit": "1 cell of Ti₆O(0001) on 1 of LuIr₂(111), with [2-1-10] along [10-1], in 23.9 Å² and 39 atoms; the film is strained by +3.1% and +3.1% in the plane and −1.2% along its normal", "values": {"work_of_separation_J_per_m2": 5.95, "shortest_distance_across_A": 2.55, "contact_potential_eV": -1.06}, "standard_errors": {}, "definitions": {"work_of_separation_J_per_m2": "The energy to part the interface into two relaxed slabs, with the film still strained.", "shortest_distance_across_A": "The shortest distance between an atom of the substrate and one of the film.", "contact_potential_eV": "The film's work function less the substrate's, on the bare faces that join."}, "search": ["the learned potential PET-MAD, with D3's dispersion, relaxed 96 placings of 6 pairs of endings, and has a work of separation of 6.62 J/m² for this one", "LuIr₂ ends, before relaxing and in one cell of its face, in Ir₃, Lu at 1.6 Å, Ir at 2.1 Å, Lu at 2.7 Å", "Ti₆O ends, before relaxing and in one cell of its face, in Ti₃, Ti₃ at 2.2 Å"], "other_endings": [], "bonding": "shortest distance across 2.55 Å (Ti–Ir, the film's atom first); contacts within 1.17 times their covalent radii and 0.7 Å of both atoms' shortest: Ti–Ir 50.2 per nm² at 2.55–3.17 Å, Ti–Lu 4.2 per nm² at 3.15 Å", "structure": {"cell_A": [[5.254, 0.0, 0.0], [-2.627, 4.55, 0.0], [0.0, 0.0, 40.32]], "symbols": "Lu Ir Lu Ir Ir Ir Lu Ir Lu Ir Ir Ir Lu Ir Lu Ir Ir Ir O Ti Ti Ti Ti Ti Ti O Ti Ti Ti Ti Ti Ti O Ti Ti Ti Ti Ti Ti", "substrate_atoms": 18, "positions_from_the_learned_potential_A": [[2.63, 1.52, 7.38], [2.63, 4.55, 7.71], [0.0, 3.03, 8.47], [3.96, 0.74, 9.93], [1.3, 0.75, 9.93], [2.64, 3.05, 9.92], [0.0, 3.03, 11.61], [2.63, 1.52, 12.06], [0.0, 0.0, 12.61], [1.32, 2.27, 14.22], [-1.31, 2.28, 14.22], [2.64, 0.0, 14.22], [0.0, 0.0, 15.79], [0.0, 3.04, 16.37], [2.63, 1.52, 16.85], [-1.43, 3.61, 18.52], [1.22, 3.99, 18.52], [0.23, 1.51, 18.53], [0.88, 1.52, 32.94], [1.72, 0.08, 31.95], [-0.78, 1.52, 31.96], [1.71, 2.97, 31.95], [-2.61, 4.54, 29.76], [-0.02, 3.03, 29.76], [2.65, 1.54, 29.76], [-1.74, 3.04, 28.56], [1.79, 3.04, 27.34], [-0.88, 1.55, 27.34], [-0.88, 4.53, 27.34], [2.6, 1.51, 25.1], [0.03, 3.02, 25.09], [0.02, 0.02, 25.1], [0.86, 1.52, 23.9], [1.82, 0.09, 22.72], [4.35, 1.53, 22.72], [1.81, 2.94, 22.71], [0.01, 0.0, 20.62], [0.02, 3.04, 20.58], [2.64, 1.52, 19.92]], "relaxed_positions_A": [[2.63, 1.52, 7.38], [2.63, 4.55, 7.71], [0.0, 3.03, 8.47], [3.96, 0.74, 9.93], [1.3, 0.75, 9.93], [2.64, 3.05, 9.92], [0.0, 3.03, 11.61], [2.63, 1.52, 12.06], [0.0, 0.0, 12.61], [1.32, 2.26, 14.22], [-1.33, 2.28, 14.23], [2.63, 0.01, 14.22], [-0.0, 0.01, 15.81], [0.01, 3.04, 16.35], [2.62, 1.52, 16.89], [-1.4, 3.68, 18.5], [1.26, 3.93, 18.51], [0.14, 1.51, 18.52], [0.87, 1.52, 32.92], [1.7, 0.08, 31.93], [-0.8, 1.52, 31.94], [1.7, 2.96, 31.93], [-2.62, 4.53, 29.73], [-0.04, 3.03, 29.74], [2.64, 1.54, 29.73], [-1.76, 3.04, 28.54], [1.77, 3.04, 27.32], [-0.89, 1.55, 27.32], [-0.89, 4.53, 27.32], [2.58, 1.5, 25.1], [0.02, 3.02, 25.11], [0.01, 0.02, 25.1], [0.84, 1.51, 23.91], [1.82, 0.1, 22.69], [4.34, 1.55, 22.71], [1.78, 2.93, 22.69], [0.01, 0.01, 20.62], [0.01, 3.05, 20.56], [2.64, 1.52, 20.04]], "largest_force_eV_per_A": 0.056}, "run_times": ["structure search with the learned potential PET-MAD and D3 (39 atoms): 171 s on 16 vCPUs (AMD EPYC).", "r²SCAN+rVV10 relaxation of a slab in our DFT code, 2 runs (18 to 39 atoms): 73 to 282 s each on 16 vCPUs (Intel Xeon).", "r²SCAN+rVV10 single point of a slab in our DFT code, 2 runs (18 to 39 atoms): 60 to 196 s each on 16 vCPUs (AMD EPYC, Intel Xeon).", "r²SCAN+rVV10 relaxation of a slab in our DFT code (21 atoms): 47 s on 16 vCPUs (Intel Xeon).", "r²SCAN+rVV10 single point of a slab in our DFT code (21 atoms): 56 s on 16 vCPUs (Intel Xeon)."]}